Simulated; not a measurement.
{"formula": "C8H3B2Br4MnO3", "space_group": "P-1", "property": "refractive index and optical absorption", "method": {"name": "r²SCAN+rVV10 by independent particles, moved to HSE06's gap, without excitons, local fields, phonons or spin–orbit coupling", "program": "dft", "known_error": "In our tests on three crystals of molecules or rare-gas atoms the refractive index was 6 to 9% too high, partly because their relaxed cells are denser than the measured ones."}, "notes": ["The onsets rest on HSE06's gap, which is too narrow in such crystals, and leave out excitons, which lower a real edge and so take back much of that error, or reverse it. In our two tests, that gap lay 0.3 and 0.4 eV above the measured edge of absorption.", "Coordinates of k are in the reciprocal axes of the conventional cell.", "The remaining notes are on the crystal's structure and ground state.", "In a crystal of molecules, the gap in r²SCAN+rVV10 was typically 35 to 45% narrower than by G₀W₀ in our tests."], "structure": {"cell": {"a": 6.645, "b": 10.456, "c": 11.169, "alpha": 100.11, "beta": 105.71, "gamma": 105.48}, "sites": [["Mn", "2i", 0.2121, 0.1453, 0.3102], ["H", "2i", 0.0965, 0.3863, 0.3744], ["H", "2i", 0.3295, 0.7496, 0.526], ["H", "2i", 0.4194, 0.7362, 0.7709], ["B", "2i", 0.1746, 0.3368, 0.122], ["B", "2i", 0.36, 0.3235, 0.6042], ["C", "2i", 0.0827, 0.9085, 0.7348], ["C", "2i", 0.2039, 0.0298, 0.169], ["C", "2i", 0.2274, 0.0248, 0.4043], ["C", "2i", 0.2364, 0.3544, 0.3689], ["C", "2i", 0.3027, 0.3348, 0.2573], ["C", "2i", 0.3817, 0.3245, 0.4717], ["C", "2i", 0.4594, 0.7165, 0.5785], ["C", "2i", 0.4931, 0.2903, 0.2931], ["O", "2i", 0.2056, 0.961, 0.0774], ["O", "2i", 0.2367, 0.9507, 0.4689], ["O", "2i", 0.2723, 0.9404, 0.764], ["Br", "2i", 0.1025, 0.6308, 0.9114], ["Br", "2i", 0.1305, 0.3753, 0.6506], ["Br", "2i", 0.2895, 0.3071, 0.984], ["Br", "2i", 0.435, 0.7253, 0.2709]], "relaxed_in": "r²SCAN+rVV10", "starting_structure": "a measured one from the Crystallography Open Database"}, "values": {"refractive_index_at_long_wavelengths": 1.85, "electronic_permittivity": 3.44, "refractive_index_at_589_nm": 1.91, "refractive_index_at_589_nm_by_polarisation": {"at 41° from b": 1.85, "at 21° from a": 1.93, "at 14° from c": 1.95}, "birefringence_at_long_wavelengths": 0.098, "birefringence_at_589_nm": 0.105, "abbe_number": 21, "onset_of_direct_absorption_at_1_per_μm_eV": 3.93, "onset_above_band_gap_eV": 0.04, "onset_of_direct_absorption_at_10_per_μm_eV": 3.98, "direct_absorption_at_589_nm_per_μm": 0, "efficiency_of_an_ideal_solar_cell_0.5_μm_thick_by_direct_absorption_percent": 0.1}, "ground_state": {"method": "r²SCAN+rVV10", "program": "dft", "energy_above_hull_meV_per_atom": 456, "magnetic_order": "none"}, "notes_on_the_results": {"notes": ["Every transition is moved up by 0.90 eV, which makes the least direct gap 3.92 eV, as in HSE06. The band gap in HSE06 is 3.89 eV, and without phonons nothing is absorbed between the two.", "The transition across r²SCAN+rVV10's least direct gap, at the zone-boundary point k = (0.5, 0, 0), is forbidden or nearly so: its Kane energy 2|p|²/m is under 0.01 eV. The first transition at that point whose mean Kane energy is 1 eV or more lies 1.43 eV higher. But absorption is strong just above that gap, so the transition across the least direct gap doesn't describe the edge.", "Some polarisation reaches 1 per μm at 3.92 eV, and at 4.47 eV all of them do, a spread of 0.55 eV. The first polarisation lies at 36° from c and the last at 41° from a, 74° apart.", "Up to 11 eV, the mean ε₂, smoothed by 0.1 eV, has 6 peaks, of which the lowest in energy and the most prominent are 1.7 at 4.1 eV, 4.0 at 5.5 eV, 5.5 at 6.5 eV and 2.9 at 9.5 eV.", "The remaining notes are on the crystal's structure and ground state.", "Its volume ends 5% smaller than in the measured structure from which it began. The calculation leaves out thermal and zero-point expansion."]}, "run_times": {"this_property": ["HSE06 single point with band energies (42 atoms, 18 k-points, bands at 6 k-points): 53 s on 32 vCPUs (Intel Xeon).", "r²SCAN+rVV10 single point with independent-particle optics (42 atoms, 36 k-points, 18-point k-mesh for the optics, 252 bands, k·p interpolation between the k-points): 69 s on 16 vCPUs (Intel Xeon).", "r²SCAN+rVV10 single point with independent-particle optics (42 atoms, 36 k-points, 1 k-point for the optics, 80 empty bands): 80 s on 16 vCPUs (Intel Xeon).", "Together these used 68 vCPU-minutes."]}}